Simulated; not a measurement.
{"formula": "Sr2RhPt3Sb4", "space_group": "P-4m2", "property": "Mössbauer parameters", "of": {"nucleus": "121Sb"}, "method": {"name": "r²SCAN", "program": "dft", "known_error": "In our tests its isomer shifts missed 16 measured ones by 0.5 mm/s on average, and its quadrupole couplings missed 83 measured ones of various elements, three of them Sb's, by 10% in the median."}, "notes": ["The parameters are for atoms at rest. Velocities are for the γ ray of 37.13 keV. The coupling is eQVzz, for the ground level's tabulated quadrupole moment Q of −543 mb (Stone, IAEA, INDC(NDS)-0833, 2021). A site's number counts its element's sites in the structure's order.", "The isomer shift is against InSb, from the density at the nucleus by a straight line that is fitted to the measured shifts of 16 sites. In our tests that line put InSb itself at +0.47 mm/s, and not at zero. How well it ranks similar crystals hasn't been tested.", "Spin–orbit coupling is left out, which can move the gradients at and beside Pt and Sb. In our tests it moved some heavy elements' by next to nothing, and Bi's in Bi₂Se₃ by over half."], "structure": {"cell": {"a": 4.688, "c": 10.528}, "sites": [["Sr", "2g", 0, 0.5, 0.2437], ["Rh", "1a", 0, 0, 0], ["Pt", "1b", 0.5, 0.5, 0], ["Pt", "2g", 0, 0.5, 0.6261], ["Sb", "1c", 0.5, 0.5, 0.5], ["Sb", "1d", 0, 0, 0.5], ["Sb", "2g", 0, 0.5, 0.8779]], "relaxed_in": "r²SCAN", "starting_structure": "a calculated one from the Alexandria database"}, "values": {"sites": {"Sb1": {"isomer_shift_mm_per_s": -0.34, "quadrupole_coupling_mm_per_s": 7.21, "Vzz_1e21_V_per_m2": -16.4, "asymmetry": 0, "Vzz_axis": "along c"}, "Sb2": {"isomer_shift_mm_per_s": -0.31, "quadrupole_coupling_mm_per_s": 7.03, "Vzz_1e21_V_per_m2": -16.0, "asymmetry": 0, "Vzz_axis": "along c"}, "Sb3": {"isomer_shift_mm_per_s": 1.82, "quadrupole_coupling_mm_per_s": 1.93, "Vzz_1e21_V_per_m2": -4.39, "asymmetry": 0.5, "Vzz_axis": "at right angles to c"}}, "mean_isomer_shift_mm_per_s": 0.75}, "ground_state": {"method": "r²SCAN", "program": "dft", "energy_above_hull_meV_per_atom": 28, "magnetic_order": "none"}, "notes_on_the_results": {"notes": ["By Löwdin's projections, Sb1's valence shell holds 1.62 s and 3.34 p electrons, of which the p orbital along the axis of Vzz holds 1.25 electrons, and the two across it 1.04 each on average; Sb2's valence shell holds 1.62 s and 3.35 p electrons, of which the p orbital along the axis of Vzz holds 1.25 electrons, and the two across it 1.05 each on average; Sb3's valence shell holds 1.51 s and 3.45 p electrons, of which the p orbital along the axis of Vzz holds 1.15 electrons, and the two across it 1.15 each on average. These counts move charge from anions to cations, so they compare only between sites with like neighbours, and to about 0.03 electron. In our tests such counts followed large changes of a gradient, but not always those of about 10%. In a few test crystals an s electron was worth about −19 mm/s of shift, and a p electron +1."]}, "run_times": {"this_property": ["r²SCAN single point with electric field gradients (10 atoms, 1,690 k-points): 28 s on 16 vCPUs (AMD EPYC).", "r²SCAN single point with electric field gradients (10 atoms, 784 k-points): 53 s on 4 vCPUs (AMD EPYC).", "r²SCAN single point (10 atoms, 384 k-points): 48 s on 4 vCPUs (AMD EPYC).", "Together these used 14 vCPU-minutes."]}}